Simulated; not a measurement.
{"title": "A matched pair for the selective deposition of HfO₂: HfCp₂Me₂, with pyridine as the inhibitor, on W(110) and on SiO₂", "precursor": "HfCp₂Me₂ [bis(cyclopentadienyl)dimethylhafnium]", "inhibitor": "pyridine", "co-reactant": "H₂O [water]", "series": ["Selective deposition: each precursor, after pyridine, on two surfaces. The first is bare W(110), and the second is amorphous SiO₂ with 4.1 OH per nm²", "Selective deposition: HfCp₂Me₂ [bis(cyclopentadienyl)dimethylhafnium], after each inhibitor, on two surfaces. The first is bare W(110), and the second is amorphous SiO₂ with 4.1 OH per nm²"], "method": "Plane-wave PAW DFT, on periodic slabs. Learned potentials quenched any glass and proposed the poses and paths, and r²SCAN+rVV10 refined the lowest, so it gives the structures, bond lengths and charges. The other functionals' energies are single points on those structures, with hybrids only where the slab has a gap. A lower pose or path may exist, and only a few sorts of first reaction were searched. On a layer those were up to three sorts at what is left of the surface, and one attack on the inhibitor.", "known_errors": "Such calculations failed our test of whether they predict a measured selectivity. A kinetic rule, which we fixed beforehand, turned their energies into a call of growth on one surface, on the other, or with no selectivity. It was right for 22 of 50 published cases (44%), where always saying “no selectivity” is right for 25. Of the 25 selective cases it got 6 and had 3 backwards, and it called 9 of the other 25 selective. Where all the functionals agreed it was right for 19 of 38. On 24 further cases it got 11, as does that same guess. This tests the slabs, the energies and that rule together, and says nothing of any one energy's accuracy. The simpler comparisons of rates that are given here weren't tested themselves, and neither they nor the methods' agreement should be read as a forecast of whether or where a film grows. Each surface is one small, ideal patch, which is taken to stay as it is. A rate is that of the most reactive site that was found, however scarce, so a face with few such sites can seem as reactive as one with many. Steps, grain boundaries, dirt, later reactions, the precursor's decomposition in the gas and the growth of nuclei are left out, so a ratio of first steps' rates isn't a film's selectivity. This method's transition states missed our check against measurements: r²SCAN+rVV10 put 18 of 19, mostly of small molecules on silicon and metals, lower against the gas than experiments do, and was off by 0.38 eV on average (76% of their mean size, or 3.7 decades in a rate at 250 °C), and rev-vdW-DF2 by 0.30 eV (59%). A second check judged r²SCAN+rVV10's mean errors by pass marks that we fixed beforehand. Its measurements are mostly of small molecules, and its desorptions mostly of weakly bound ones, near 200 K. The 55 free-energy barriers to desorption from metals were 22% off, mostly too high, which passes, but is no better than guessing one value for all (rev-vdW-DF2 was 30% off, mostly too low, and misses). Without Au and Ag r²SCAN+rVV10's error is 32%, which would miss. The 31 on bare oxides and graphite were 18% off, which passes (rev-vdW-DF2 was 29% off, and misses). The 20 prefactors of desorption were 1.5 decades off, mostly too high, which only just passes, but is no better than guessing one value for all. The 16 free-energy barriers to a first reaction on metals were 26% off, mostly too low, which misses (rev-vdW-DF2 was 26% off, mostly too low, and misses). The 14 free-energy barriers to a layer's decomposition on metals were 51% off, mostly too high, which misses, and is no better than guessing one value for all (rev-vdW-DF2 was 50% off, and misses). The worst was four times too high, in a perfect layer that left its fragments no free site, and 3 more layers gave no value. The 10 chances that a precursor reacts at a collision were 4.2 decades off, too high in 8, which misses, and is no better than guessing one value for all (rev-vdW-DF2 was 4.0 decades off, too high in 8, and misses). About half of those references are our estimates from the dose that saturates a face, whereas the calculation is for its best site. The 12 chances that H₂ or CH₄ reacts at a collision with a metal were 1.6 decades off, too high in 12, which passes (rev-vdW-DF2 was 1.0 decades off, too high in 10, and passes). The 43 full layers' densities were 27% off, which misses. On metals the outcome was right for 42 of 43 molecules that react on heating, and 18 of 27 that leave whole, which misses. Another 5 of its slowest cases hadn't ended. No rate was checked for a precursor of Mo, Ru or Hf, on a native oxide, or for any precursor on a layer. The SiO₂ slab isn't in its lowest form. The values here count from the slab as it was prepared, unless they say otherwise.", "definitions": "Energies are electronic ones, in eV, with no zero-point term. A binding energy, a top and a reaction energy count from the surface and the molecule apart, and are negative where they lie lower. A reaction's top is its highest saddle, or what stands in for one, and its products may lie higher still. Its barrier is that top above the whole molecule's bound state, as it's given. No barrier was searched between that state and the gas or a path's start, so the desorption barrier is taken as the binding's size. A reaction's values are those of the site where its path was followed, and its product may lie lower at another. A table of the fastest reaction's rates takes each method's own fastest at each temperature. But on a layer each reaction's way in from the gas was followed too, and gives the top where it's the harder step. A layer's loss counts from the intact layer, with any co-reactant apart. It's that of one of the better-held molecules, so a weaker one may go sooner, and the last ones later. A method that has no value for it is given r²SCAN+rVV10's in the fates. Those and the uptakes are a freshly dosed layer's, before any co-reactant. A star marks what is bound to the surface, and ·H a molecule or ligand that has taken up a hydrogen.", "rates": {"about": "Rates are by transition-state theory, from each named method's energies on r²SCAN+rVV10's structures, with a value for each temperature. The spread is the range of the methods' logarithms. rev-vdW-DF2 and optB88-vdW are close kin, so their agreement shows little. Gases are ideal, with their translation, rigid rotation, symmetry number and spin. Calculated vibrations are r²SCAN+rVV10's harmonic ones, of the whole molecule and of the surface's light atoms that it engages. A small imaginary one counts as real, and any under 50 cm⁻¹ is raised to that. Estimated vibrations come from a rule of ours, which turns a gas's rigid motions into soft vibrations and is fitted to calculated ones, so their prefactors are only typical ones. On 919 calculated states, most of them outside that fit, it misses the free energy's thermal part by 12% on average (about 13-fold in a rate at 280 °C), and by far more with bulky ligands, so it's shifted to match a like calculated state where there is one. For a bulky precursor that is bonded or reacting on an insulator's layer, that shift instead comes from fits of ours to how tightly its structure is held, made on about 4,000 calculated states. With each face left out in turn, they miss those states' thermal part by 5% on average (about threefold in a rate at 250 °C). They're less sure in the most crowded states, and at a top that is no saddle. On a conductor's layer the same fits are used, and are less sure, since they were made on insulators. They're corrected there by half of their mean miss on the clean face, for that precursor or else for others. Every site is taken to cover 0.2 nm², to match the calculated one, to ignore its neighbours and to trap each molecule that strikes it while it's empty. Desorption follows from that by detailed balance. “At once” marks a constant over kT/h, about 10¹³ s⁻¹, where this theory fails and no spread is given. A reaction's rate is how fast an unreacted site is converted for good, if that were its only reaction. A product can fall back until its by-product leaves, or until a further step uses it up, which is assumed to take a second. Only the time that a site spends unreacted is counted, so a rate can exceed that step's. A layer's group that leaves as a molecule counts as lost only once it's in the gas. An H atom that splits off an arriving molecule on a metal is assumed not to return. The rate includes the wait for a molecule, so it can't exceed the collisions, and methods that all reach that limit may still differ on the barrier. Tunnelling, other conformers and a weakly bound molecule's free gliding are left out, so the spread isn't the whole error. These are single steps on an ideal face, and not rates of growth.", "celsius": [150, 250, 350], "pressures_Pa": {"precursor": 10, "inhibitor": 100, "co-reactant": 100}}, "surfaces": {"W(110)": {"is": "bare W(110)", "work_function_eV": {"r²SCAN+rVV10": 4.99}}, "SiO₂": {"is": "amorphous SiO₂ with 4.1 OH per nm²", "note": "This is one patch of 1.5 nm² of one glass, whose sites differ from each other and from other patches'. It has strained small rings, and hollows about 5 Å deep.", "slab's_band_edges_from_the_vacuum_eV": {"r²SCAN+rVV10": {"highest_filled": -8.15, "lowest_empty": -1.93}, "HSE06-D3(BJ)": {"highest_filled": -9.09, "lowest_empty": -1.75}}}}, "precursor_on_the_clean_surfaces": {"SiO₂": {"cell": "1.45 nm², 101 atoms before the gas, 1×1 k-points and 540 eV", "whole_molecule": {"held_by": "no bond or hydrogen bond, going by distances", "shortest_distances_Å": {"its C to the face's H": 2.1}, "bader_charge_of_the_bound_molecule_e": 0.06, "binding_energy_eV": {"r²SCAN+rVV10": -1.2, "rev-vdW-DF2": -1.09, "optB88-vdW": -1.44, "HSE06-D3(BJ)": -1.35, "ωB97M-V": -1.3, "spread": "0.35 eV (29%)"}, "vibrations": "calculated", "desorption": {"log10_prefactor_per_second_at_250_C": 18.1, "log10_rate_constant_per_second": {"r²SCAN+rVV10": [5.3, 7.8, 9.4], "rev-vdW-DF2": [6.6, 8.9, 10.3], "optB88-vdW": [5.5, 7.5], "HSE06-D3(BJ)": [3.4, 6.3, 8.2], "ωB97M-V": [4.1, 6.8, 8.6]}}}, "fastest_reaction_by_r²SCAN+rVV10_at_250_C": {"equation": "O–H* + HfCp₂Me₂ → O–Hf(C₅H₅)₂Me* + CH₄", "doubts": ["Some of these results are doubtful; see the notes after them."], "sort": "exchange of its Me with the face's O–H", "lengths_at_its_top_Å": {"O–H, parting": 1.31, "Hf–C, parting": 2.43, "H–C, forming": 1.32, "Hf–O, forming": 3.58}, "reaction_energy_with_the_by_product_in_the_gas_eV": {"r²SCAN+rVV10": -2.51, "rev-vdW-DF2": -2.42, "optB88-vdW": -2.74, "HSE06-D3(BJ)": -2.58, "ωB97M-V": -2.59, "spread": "0.32 eV (13%)"}, "desorption_barrier_of_the_by_product_eV": {"r²SCAN+rVV10": 0.16, "rev-vdW-DF2": 0.15, "optB88-vdW": 0.22, "HSE06-D3(BJ)": 0.18, "ωB97M-V": 0.18, "spread": "0.07 eV (44%)"}, "vibrations": "calculated", "log10_prefactor_per_second_at_250_C": 12.4, "notes_on_the_results": {"doubts": ["Another proposed path, which might be lower, came to nothing in DFT."]}}, "other_reactions": [{"equation": "O–H* + HfCp₂Me₂ → O–Hf(C₅H₅)Me₂* + CpH", "doubts": ["Some of these results are doubtful; see the notes after them."], "r²SCAN+rVV10": {"reaction_energy_with_the_by_product_in_the_gas_eV": -0.49}, "notes_on_the_results": {"doubts": ["Its saddle is very loose, or another motion's."]}}]}}, "inhibitor_on_the_clean_surfaces": {"W(110)": {"cell": "1.13 nm², 64 atoms before the gas, 3×3 k-points and 510 eV", "whole_molecule": {"held_by": "1 bond between its N and the face's W and 9 bonds between its C and the face's W", "shortest_distances_Å": {"its N to the face's W": 2.08, "its C to the face's W": 2.19}, "its_most_stretched_bond": "N–C, by 6%", "bader_charge_of_the_bound_molecule_e": -1.25, "binding_energy_eV": {"r²SCAN+rVV10": -3.34, "rev-vdW-DF2": -2.88, "optB88-vdW": -2.62, "spread": "0.72 eV (22%)"}, "vibrations": "calculated", "desorption": {"log10_prefactor_per_second_at_250_C": 18.5, "log10_rate_constant_per_second": {"r²SCAN+rVV10": [-21.6, -13.9, -8.7], "rev-vdW-DF2": [-16.1, -9.5, -5.0], "optB88-vdW": [-12.9, -6.9, -2.9], "spread": [8.7, 7.0, 5.8]}}}, "fastest_reaction_by_r²SCAN+rVV10_at_250_C": {"equation": "pyridine → C₅H₄N* + H*, by C–H scission", "doubts": ["Some of these results are doubtful; see the notes after them."], "sort": "scission of one of its C–H bonds", "lengths_at_its_top_Å": {"C–H, parting": 1.65}, "bader_charge_of_the_gas's_atoms_at_its_end_e": -1.91, "vibrations": "calculated", "log10_prefactor_per_second_at_250_C": 13.5, "notes_on_the_results": {"doubts": ["By r²SCAN+rVV10 at 250 °C its H could return within a second, so its rate holds only if that H is carried off."]}}}, "SiO₂": {"cell": "1.45 nm², 101 atoms before the gas, 1×1 k-points and 540 eV", "whole_molecule": {"held_by": "1 hydrogen bond between its N and the face's H", "shortest_distances_Å": {"its N to the face's H": 1.55}, "bader_charge_of_the_bound_molecule_e": 0.1, "binding_energy_eV": {"r²SCAN+rVV10": -1.17, "rev-vdW-DF2": -1.15, "optB88-vdW": -1.32, "HSE06-D3(BJ)": -1.28, "ωB97M-V": -1.12, "spread": "0.20 eV (17%)"}, "vibrations": "calculated", "desorption": {"log10_prefactor_per_second_at_250_C": 16.7, "log10_rate_constant_per_second": {"r²SCAN+rVV10": [3.8, 6.3, 7.9], "rev-vdW-DF2": [4.1, 6.5, 8.1], "optB88-vdW": [2.1, 4.9, 6.8], "HSE06-D3(BJ)": [2.5, 5.3, 7.1], "ωB97M-V": [4.4, 6.7, 8.3], "spread": [2.3, 1.8, 1.5]}}}, "reactions": "None was found, of the sorts that are searched."}}, "inhibitor_layers": {"W(110)": {"form": "a layer of C₅H₄N from pyridine, held by N–W and C–W bonds (pyridine → C₅H₄N* + ½ H₂)", "molecules_in_the_cell": 7, "molecules_per_nm2": 4.7, "height_Å": 5.1, "bonds_to_the_face": {"N–W": {"for_each_molecule": 1.6, "mean_Å": 2.21}, "C–W": {"for_each_molecule": 2.1, "mean_Å": 2.31}}, "share_of_the_face_hidden_from_above": 0.95, "widest_opening_from_above_Å": 1.1, "widest_opening_with_one_missing_Å": 2.1, "energy_of_adding_the_first_eV": {"r²SCAN+rVV10": -2.52, "rev-vdW-DF2": -2.24, "optB88-vdW": -2.05, "spread": "0.47 eV (19%)"}, "loss_by_H₂O": {"equation": "C₅H₄N* + H₂O → pyridine + OH*", "doubts": ["Some of these results are doubtful; see the notes after them."], "reaction_energy_with_the_by_product_in_the_gas_eV": {"r²SCAN+rVV10": 0.37, "rev-vdW-DF2": 0.43, "optB88-vdW": 0.53, "spread": "0.16 eV (43%)"}, "vibrations": "calculated", "notes_on_the_results": {"doubts": ["Its path passes through a minimum at -1.53 eV in r²SCAN+rVV10, and its rate includes the wait there, with another state's vibrations standing in for that minimum's.", "The layer is crowded, in that its weakest molecule gains 1.6 eV less than a lone one in r²SCAN+rVV10. Any one molecule's loss can relieve that, so a fast loss may only thin the layer."]}}}, "SiO₂": {"form": "a layer of whole pyridine molecules (pyridine → pyridine*)", "doubts": ["Some of these results are doubtful; see the notes after them."], "molecules_in_the_cell": 3, "molecules_per_nm2": 2.1, "height_Å": 2.8, "hydrogen_bonds": {"the face's O–H to its N": {"for_each_molecule": 1.0, "mean_Å": 1.63}}, "share_of_the_face_hidden_from_above": 0.55, "widest_opening_from_above_Å": 5.6, "widest_opening_with_one_missing_Å": 5.7, "face's_protons_left_in_the_cell": {"O–H": 6}, "energy_of_adding_the_first_eV": {"r²SCAN+rVV10": -1.17, "rev-vdW-DF2": -1.15, "optB88-vdW": -1.32, "HSE06-D3(BJ)": -1.28, "ωB97M-V": -1.12, "spread": "0.20 eV (17%)"}, "notes_on_the_results": {"doubts": ["By r²SCAN+rVV10 this form wouldn't be taken up in 100 s at 100 Pa and then stay for a second, between 100 and 300 °C, so the layer may not form.", "The layer that we call full hides 55% of the face, not counting the face's own groups, and has an opening 5.6 Å wide. One more molecule can be added, and only our criterion on its energy stops the layer there."]}}}, "precursor_on_a_full_layer": {"W(110)": {"cell": "1.48 nm², with 154 atoms in the slab and its layer, 2×2 k-points and a cutoff of 510 eV", "not_searched": ["The clean face's reaction HfCp₂Me₂ → C₁₂H₁₅Hf* + H*, by C–H scission wasn't searched here."], "whole_molecule": {"held_by": "no bond or hydrogen bond, going by distances", "shortest_distances_Å": {"its C to an inhibitor's H": 2.48}, "height_of_its_Hf_above_the_undisturbed_layer's_highest_heavy_atom_Å": 3.6, "bader_charge_of_the_bound_molecule_e": 0.0, "binding_energy_eV": {"r²SCAN+rVV10": -0.69, "rev-vdW-DF2": -0.58, "optB88-vdW": -0.82, "spread": "0.24 eV (35%)"}, "vibrations": "estimated", "desorption": {"log10_prefactor_per_second_at_250_C": 17.8, "log10_rate_constant_per_second": {"r²SCAN+rVV10": [10.9, 12.2, "at once"], "rev-vdW-DF2": [12.2, "at once", "at once"], "optB88-vdW": [9.4, 11.0, 12.1], "spread": [2.8, null, null]}}}, "fastest_reaction_by_r²SCAN+rVV10_at_250_C": {"equation": "HfCp₂Me₂ → Hf(C₅H₅)₂Me* + Me*", "doubts": ["Its way in between the inhibitors wasn't followed all the way from the gas, and may have a higher point."], "sort": "scission of its Hf–Me bond", "lengths_at_its_top_Å": {"Hf–C, parting": 3.17}, "vibrations": "estimated", "log10_prefactor_per_second_at_250_C": 10.1, "notes_on_the_results": {"doubts": ["The search met a form of the layer that lies 0.26 eV below the one that it was given, and its energies count from that."]}}}, "SiO₂": "It wasn't calculated, since this layer isn't shown to stay at any of these temperatures, by any of the methods."}, "precursor_on_a_layer_with_one_molecule_missing": {"W(110)": {"cell": "1.48 nm², with 144 atoms in the slab and its layer, 2×2 k-points and a cutoff of 510 eV", "doubts": ["Some of these results are doubtful; see the notes after them."], "not_searched": ["The clean face's reaction HfCp₂Me₂ → C₁₂H₁₅Hf* + H*, by C–H scission wasn't searched here."], "whole_molecule": {"held_by": "no bond or hydrogen bond, going by distances", "shortest_distances_Å": {"its H to an inhibitor's H": 2.22}, "bader_charge_of_the_bound_molecule_e": -0.03, "binding_energy_eV": {"r²SCAN+rVV10": -0.87, "rev-vdW-DF2": -0.76, "optB88-vdW": -1.04, "spread": "0.28 eV (32%)"}, "vibrations": "estimated", "desorption": {"log10_prefactor_per_second_at_250_C": 17.8, "log10_rate_constant_per_second": {"r²SCAN+rVV10": [8.7, 10.5, 11.6], "rev-vdW-DF2": [10.1, 11.6, 12.6], "optB88-vdW": [6.7, 8.8, 10.3], "spread": [3.4, 2.8, 2.3]}}}, "other_reactions": [{"equation": "HfCp₂Me₂ → Hf(C₅H₅)₂Me* + Me*", "doubts": ["Some of these results are doubtful; see the notes after them."], "notes_on_the_results": {"doubts": ["Its saddle wasn't followed down to the reactants and the products.", "The search took the layer to a lower form. Relaxed alone in r²SCAN+rVV10, it lies 0.38 eV lower for the reaction's top and 0.38 eV lower for the products on the surface, and those energies count from it. No barrier to the layer's change was calculated."]}}], "notes_on_the_results": {"doubts": ["The search took the layer to a lower form. Relaxed alone in r²SCAN+rVV10, it lies 0.38 eV lower for the bound precursor, and that energy counts from it. No barrier to the layer's change was calculated."]}}, "SiO₂": "It wasn't calculated, since this layer isn't shown to stay at any of these temperatures, by any of the methods."}, "comparison": {"about": "These are calculated steps on ideal slabs, and no forecast of whether or where a film grows, even where the methods agree. A rule that we built on such steps called 22 of 50 published cases of selective deposition rightly (44%), where always saying “no selectivity” gets 25. What follows comes from the same states as the rates above. The precursor's uptake is how often an empty site gains it for at least a second. Where the bound molecule stays that long, every collision is assumed to count, less any that a calculated saddle before that state turns back. Otherwise it's the collisions times the chance of its likeliest reaction that leaves its central atom there. It has a range where a product can fall back or carry that atom off, or where the whole molecule, if it ignored its neighbours, would fill most sites but leaves within a second, as the further step that uses that state up takes a second or no time. Where r²SCAN+rVV10 has a by-product leave within that second, its calculated exit is the further step, and gives no range. By our own criterion the inhibitor stays where a lone molecule takes the layer's form within 100 s at 100 Pa, and then can't return to the gas within a second. A form that loses an H to a metal, or an acidic one to a bare metallic nitride's N or a metal's adsorbed O (whose hop to the metal is assumed), stays instead unless it's over 0.2 eV uphill in free energy, with that H adsorbed or gone as H₂ at 0.1 Pa, and always where we lack the H's energy. The layer is then taken to be complete, unless heat removes one of its molecules, or takes one over the top of a scission on a metal (other than a β hydrogen's), within a second, which may only thin it, and the precursor then has no rate. Nor has it where a form that wouldn't last crosses such a top, or loses one of two fragments other than H, sooner than it returns to the gas. Otherwise, where no form stays the surface is taken to be clean, though a few molecules may still break there, and where only another form does, whose layer wasn't calculated, the precursor has no rate. A layer is full by our own cut-off on what a further molecule gains, and a missing molecule's site is as it was before the inhibitor came. Further bonds, cross-links and reactions of a molecule's leftover ligands are left out, and only a few sorts of loss were searched. A form that has given off a by-product is assumed not to return, though on a hydroxylated oxide it might, by taking a neighbouring OH's proton.", "the_inhibitor's_fate": {"W(110)": {"note": "These leave out its decomposition, which has no calculated rate.", "r²SCAN+rVV10": ["stays unless it decomposes", "stays unless it decomposes", "stays unless it decomposes"], "rev-vdW-DF2": ["stays unless it decomposes", "stays unless it decomposes", "stays unless it decomposes"], "optB88-vdW": ["stays unless it decomposes", "stays unless it decomposes", "stays unless it decomposes"]}, "SiO₂": {"r²SCAN+rVV10": ["doesn't stay", "doesn't stay", "doesn't stay"], "rev-vdW-DF2": ["doesn't stay", "doesn't stay", "doesn't stay"], "optB88-vdW": ["doesn't stay", "doesn't stay", "doesn't stay"], "HSE06-D3(BJ)": ["doesn't stay", "doesn't stay", "doesn't stay"], "ωB97M-V": ["doesn't stay", "doesn't stay", "doesn't stay"]}}, "log10_of_the_precursor's_uptake_on_W(110)_over_that_on_SiO₂": {"without the inhibitor": {"r²SCAN+rVV10": [0.0, 0.0, 0.3], "rev-vdW-DF2": [0.0, 0.1, 0.4], "optB88-vdW": [0.0, 0.0, 0.0], "spread": [0.0, 0.1, 0.4]}}, "at_250_C": {"the inhibitor": "By r²SCAN+rVV10, on W(110) the inhibitor stays unless it decomposes, and on SiO₂ it doesn't stay. On W(110) H₂O removes a better-held molecule of the layer in about 10^1 s (C₅H₄N* + H₂O → pyridine + OH*, +0.4 eV), which may only thin it, as it's crowded. What that leaves can differ from the calculated gap. On W(110) no rate is given for the layer's loss by heat.", "without the inhibitor": "By r²SCAN+rVV10, on W(110) the precursor binds by 4.4 eV and stays, and is assumed to be taken up at every collision, which is an upper limit, as any barrier on its way in is left out. On W(110) its bound state already has a bond far longer than in the gas, and so is partly reacted. On SiO₂ the precursor is taken up by reacting (O–H* + HfCp₂Me₂ → O–Hf(C₅H₅)₂Me* + CH₄), at about 10^4 s⁻¹. Its calculated uptake is within tenfold on the two by all 3 methods. It's over 1 s⁻¹ on both by all 3 methods."}}, "run_times": {"about": "Measured hours of all the calculations that this pair draws on, most of which other records share. A card is a GPU.", "programs": ["dft", "dft", "PET-MAD-S 1.6.0", "simple-dftd3 1.7"], "r²SCAN+rVV10": {"core_hours": 1251.62, "card_hours": 0.38}, "rev-vdW-DF2": {"core_hours": 157.33}, "optB88-vdW": {"core_hours": 160.73}, "HSE06-D3(BJ)": {"core_hours": 0.26, "card_hours": 0.1}, "ωB97M-V": {"core_hours": 0.67, "card_hours": 0.22}, "searches, and other runs": {"core_hours": 350.86, "card_hours": 0.21}}}